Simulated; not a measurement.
{"material": "amorphous Nb₀.₇Y₀.₃O₂.₂ on InGaAs₂", "family": "amorphous insulators on silicon, germanium and other cubic channels", "design": {"channel": "InGaAs2", "host": "Nb", "guest": "Y", "share": 0.3, "nitrogen": 0}, "what": "one periodic stack of amorphous Nb₀.₇Y₀.₃O₂.₂ and InGaAs₂(001), with two interfaces", "formula": "Ga24In24Nb28Y12As40O100", "method": "A stack is periodic, with two abrupt interfaces on InGaAs₂(001), and has no native oxide, interlayer, hydrogen or fixed charge. Both of the channel's faces end in Ga and In. The insulator has just enough extra anions to take the electrons of the faces' cut bonds. The channel is an unstrained, ordered cell of eight atoms, and not a random alloy. The insulator was melted and quenched between the faces by the learned potential PET-MAD, with every mass set to 25 u, under restraints that keep the channel whole, its back bonds free of anions, the anions apart and the film unpolarised. Then r²SCAN relaxed it for up to about eight steps at one k-point, with the channel's inner planes held, and lined up the two sides by the potentials at their atoms. The insulator's edges are medians over 6 cells of the glass alone, which PET-MAD quenched and r²SCAN relaxed. They are from PBE0 with 1/ε∞ of exact exchange, in one snapshot of PET-MAD's zero-point and 300 K vibrations. The channel's edges are HSE06's at r²SCAN's lattice, with the valence edge raised as spin–orbit coupling raises r²SCAN's. The code is our DFT code, but for the channel's lattice and spin–orbit shift and the glass's ε∞, which are VASP's.", "check_against_measurements": {"summary": "This method failed its check, against internal photoemission from one group on 12 channels and photoemission from seven groups on silicon. Between channels, a change in the insulator's conduction edge over the channel's valence edge was 0.68 eV off (root mean square), where 0.5 was allowed and predicting no change gives 0.70. A change of insulator was 0.69 eV off for electrons, against 0.64, and 0.87 for holes, against 0.92. Without silica, both were about twice as far off as predicting no change. Against internal photoemission, the conduction edges of insulators other than silica lay 0.5 eV too low on silicon, on average, and 0.5 eV too high on germanium. Barriers for holes were 0.7 eV too high on average, and Al₂O₃'s and HfO₂'s on silicon 0.9 to 2.3 eV too high. Nine of the alloy channels weren't compared, SiGe among them. The channel's gap, which the barrier for electrons subtracts, is unchecked, as are the density, the permittivity and the bonds.", "properties": {}}, "caveats": ["The potential feels no long-range field, and it sets where the ions near the interface end up, and so the interface's dipole. Melting eight pairs again in r²SCAN moved their mean barriers by up to 0.7 eV, and the standard errors leave that out.", "A stack has a gap if r²SCAN gives it over 0.3 eV at its one k-point. The others are averaged in, and the mean is unsound if they are the majority.", "By our own rule, a cell is partly crystallised if its cations' strongest Bragg peak is over half a perfect crystal's. Glassy ones have 0.15 to 0.4 of it, and some lie between.", "The hybrid's gaps of these glasses can miss those of real films by about 2 eV either way. Silica's is 9.9 eV against a measured 8.9 (Afanas'ev and Stesmans, 2000)."], "this_stack": {"electron_barrier_ev": 1.977, "hole_barrier_ev": 2.873, "r2scan_gap_at_one_k_point_ev": 1.351}, "mean_of_all_stacks": {"electron_barrier_ev": 1.833, "hole_barrier_ev": 3.016, "percent_with_a_gap": 100.0}, "partly_crystallised": false, "strongest_bragg_peak_of_the_cations": 0.177, "mean_atom_of_the_channel_faces": {"bonds_to_insulator_anions": 2.188, "bonds_to_insulator_cations": 0.125, "bonds_along_the_face": 0.0, "share_with_under_four_bonds": 0.0}, "largest_force_left_ev_angstrom": 0.094, "quench_ps": 13.8, "structure_from_learned_potential": {"lattice_angstrom": [[11.782, 0.0, 0.0], [0.0, 11.782, 0.0], [0.0, 0.0, 33.741]], "sites_fractional": [["Ga", 0.0157, 0.9396, 0.4484], ["In", 0.2091, 0.1981, 0.4378], ["Ga", 0.0054, 0.5012, 0.4322], ["In", 0.3137, 0.7696, 0.4413], ["Ga", 0.5087, 0.9917, 0.4345], ["In", 0.7983, 0.2834, 0.4327], ["Ga", 0.5118, 0.5013, 0.4324], ["In", 0.7352, 0.7496, 0.4377], ["As", 0.1177, 0.3658, 0.3937], ["As", 0.3877, 0.1271, 0.396], ["As", 0.1288, 0.854, 0.3957], ["As", 0.3895, 0.6225, 0.3911], ["As", 0.6204, 0.3655, 0.3942], ["As", 0.9107, 0.1297, 0.3935], ["As", 0.6197, 0.8757, 0.3888], ["As", 0.8855, 0.6338, 0.3944], ["Ga", 0.9994, 0.2526, 0.3468], ["In", 0.2477, 0.998, 0.3516], ["Ga", 0.0038, 0.7515, 0.3494], ["In", 0.2477, 0.4984, 0.3497], ["Ga", 0.4989, 0.249, 0.3493], ["In", 0.7618, 0.0138, 0.3509], ["Ga", 0.5021, 0.7501, 0.3474], ["In", 0.7495, 0.5024, 0.3507], ["As", 0.1151, 0.125, 0.3055], ["As", 0.385, 0.375, 0.3055], ["As", 0.1151, 0.625, 0.3055], ["As", 0.385, 0.875, 0.3055], ["As", 0.6151, 0.125, 0.3055], ["As", 0.885, 0.375, 0.3055], ["As", 0.6151, 0.625, 0.3055], ["As", 0.885, 0.875, 0.3055], ["Ga", 0.0, 0.0, 0.2619], ["In", 0.25, 0.25, 0.2619], ["Ga", 0.0, 0.5, 0.2619], ["In", 0.25, 0.75, 0.2619], ["Ga", 0.5, 0.0, 0.2619], ["In", 0.75, 0.25, 0.2619], ["Ga", 0.5, 0.5, 0.2619], ["In", 0.75, 0.75, 0.2619], ["As", 0.1151, 0.375, 0.2182], ["As", 0.385, 0.125, 0.2182], ["As", 0.1151, 0.875, 0.2182], ["As", 0.385, 0.625, 0.2182], ["As", 0.6151, 0.375, 0.2182], ["As", 0.885, 0.125, 0.2182], ["As", 0.6151, 0.875, 0.2182], ["As", 0.885, 0.625, 0.2182], ["Ga", 0.0, 0.25, 0.1746], ["In", 0.25, 0.0, 0.1746], ["Ga", 0.0, 0.75, 0.1746], ["In", 0.25, 0.5, 0.1746], ["Ga", 0.5, 0.25, 0.1746], ["In", 0.75, 0.0, 0.1746], ["Ga", 0.5, 0.75, 0.1746], ["In", 0.75, 0.5, 0.1746], ["As", 0.1151, 0.125, 0.1309], ["As", 0.385, 0.375, 0.1309], ["As", 0.1151, 0.625, 0.1309], ["As", 0.385, 0.875, 0.1309], ["As", 0.6151, 0.125, 0.1309], ["As", 0.885, 0.375, 0.1309], ["As", 0.6151, 0.625, 0.1309], ["As", 0.885, 0.875, 0.1309], ["Ga", 0.9983, 0.0079, 0.0836], ["In", 0.2465, 0.2496, 0.0851], ["Ga", 0.0053, 0.4978, 0.0879], ["In", 0.2447, 0.7533, 0.0856], ["Ga", 0.4874, 0.0105, 0.0892], ["In", 0.7489, 0.255, 0.0858], ["Ga", 0.5004, 0.5058, 0.0875], ["In", 0.7448, 0.7574, 0.0898], ["As", 0.1273, 0.3911, 0.0401], ["As", 0.365, 0.1113, 0.0418], ["As", 0.1126, 0.8805, 0.0375], ["As", 0.3924, 0.635, 0.0433], ["As", 0.6083, 0.3788, 0.0418], ["As", 0.8874, 0.148, 0.0353], ["As", 0.6195, 0.8991, 0.0513], ["As", 0.8831, 0.6285, 0.0508], ["Ga", 0.9871, 0.3075, 0.9944], ["In", 0.2673, 0.9547, 0.9853], ["Ga", 0.9805, 0.7511, 0.0036], ["In", 0.3093, 0.4731, 0.9985], ["Ga", 0.4833, 0.2424, 0.0025], ["In", 0.7106, 0.05, 0.0033], ["Ga", 0.4974, 0.7895, 0.0078], ["In", 0.7525, 0.5108, 0.0047], ["O", 0.2499, 0.9606, 0.7184], ["Nb", 0.787, 0.2401, 0.6692], ["Y", 0.534, 0.2323, 0.7541], ["Nb", 0.9137, 0.781, 0.7019], ["O", 0.3282, 0.2779, 0.5767], ["O", 0.0864, 0.502, 0.917], ["O", 0.2036, 0.7036, 0.878], ["O", 0.207, 0.821, 0.9436], ["Nb", 0.7707, 0.0535, 0.4914], ["Nb", 0.8566, 0.4843, 0.5165], ["O", 0.6201, 0.6081, 0.4461], ["O", 0.2281, 0.658, 0.6374], ["O", 0.722, 0.7875, 0.8931], ["O", 0.3691, 0.1492, 0.7442], ["O", 0.8843, 0.4186, 0.9004], ["Nb", 0.7581, 0.8473, 0.7733], ["O", 0.668, 0.9535, 0.7983], ["O", 0.93, 0.6199, 0.5292], ["O", 0.6589, 0.9205, 0.6325], ["O", 0.7993, 0.4203, 0.6993], ["O", 0.5146, 0.8594, 0.5589], ["O", 0.6342, 0.0156, 0.8725], ["O", 0.3699, 0.7328, 0.7212], ["O", 0.485, 0.6612, 0.8037], ["O", 0.0175, 0.9242, 0.6056], ["O", 0.1688, 0.2449, 0.4959], ["Nb", 0.7281, 0.7883, 0.9504], ["O", 0.8555, 0.8203, 0.9808], ["O", 0.2884, 0.583, 0.9505], ["Nb", 0.1758, 0.6687, 0.9292], ["O", 0.7719, 0.1213, 0.6367], ["O", 0.906, 0.4397, 0.9784], ["Nb", 0.6786, 0.1197, 0.8293], ["O", 0.0718, 0.0968, 0.8688], ["Y", 0.8483, 0.384, 0.8359], ["O", 0.921, 0.2862, 0.7839], ["Nb", 0.8535, 0.7704, 0.8555], ["O", 0.5373, 0.1598, 0.8134], ["O", 0.1268, 0.0439, 0.4655], ["O", 0.9371, 0.8923, 0.8742], ["O", 0.6795, 0.94, 0.9535], ["O", 0.5364, 0.5788, 0.5534], ["O", 0.5028, 0.3736, 0.7045], ["O", 0.2457, 0.5399, 0.5581], ["O", 0.6852, 0.755, 0.4968], ["O", 0.8817, 0.5038, 0.783], ["Nb", 0.1539, 0.5804, 0.6003], ["Y", 0.5201, 0.0174, 0.9276], ["O", 0.8457, 0.4009, 0.5606], ["O", 0.3146, 0.2982, 0.6574], ["O", 0.4678, 0.1776, 0.6317], ["Y", 0.258, 0.8877, 0.88], ["O", 0.2335, 0.3056, 0.8936], ["O", 0.7395, 0.2459, 0.8519], ["O", 0.3859, 0.927, 0.4596], ["O", 0.4526, 0.1765, 0.9014], ["Nb", 0.0147, 0.0017, 0.8339], ["O", 0.1707, 0.134, 0.6445], ["Nb", 0.1447, 0.0072, 0.6032], ["O", 0.2281, 0.7682, 0.4973], ["O", 0.6847, 0.4915, 0.8364], ["O", 0.2759, 0.0408, 0.928], ["O", 0.0441, 0.0746, 0.7798], ["Nb", 0.4641, 0.7707, 0.7616], ["Y", 0.3637, 0.8965, 0.5232], ["O", 0.5804, 0.1433, 0.9767], ["O", 0.1376, 0.4153, 0.6165], ["Nb", 0.0865, 0.7009, 0.5069], ["Nb", 0.6564, 0.8979, 0.5766], ["Nb", 0.5697, 0.6453, 0.5023], ["Nb", 0.3059, 0.1593, 0.8908], ["O", 0.8602, 0.9653, 0.4561], ["O", 0.9877, 0.5852, 0.617], ["O", 0.7583, 0.5483, 0.6249], ["Nb", 0.212, 0.2762, 0.6165], ["O", 0.0879, 0.5818, 0.4699], ["O", 0.9142, 0.6419, 0.8795], ["O", 0.5032, 0.3929, 0.79], ["O", 0.3882, 0.3359, 0.9765], ["O", 0.438, 0.8844, 0.8871], ["Nb", 0.08, 0.3449, 0.9003], ["O", 0.9023, 0.8265, 0.8037], ["O", 0.4129, 0.8904, 0.7919], ["O", 0.4633, 0.4944, 0.4843], ["O", 0.4729, 0.4471, 0.614], ["O", 0.5876, 0.0742, 0.5869], ["O", 0.7166, 0.7439, 0.8198], ["Nb", 0.5987, 0.0653, 0.6484], ["Nb", 0.4723, 0.1775, 0.5692], ["Nb", 0.8917, 0.1492, 0.7673], ["O", 0.2557, 0.9288, 0.6305], ["O", 0.8487, 0.9124, 0.7305], ["O", 0.4318, 0.8982, 0.9763], ["Nb", 0.1034, 0.1175, 0.5199], ["O", 0.4872, 0.9981, 0.6769], ["O", 0.004, 0.8179, 0.4871], ["Y", 0.5728, 0.8582, 0.8469], ["O", 0.6547, 0.3309, 0.6356], ["O", 0.6325, 0.178, 0.6911], ["O", 0.6068, 0.72, 0.9758], ["O", 0.1888, 0.9826, 0.5474], ["Y", 0.2398, 0.808, 0.6831], ["O", 0.0667, 0.7897, 0.703], ["O", 0.3022, 0.0786, 0.8447], ["O", 0.8965, 0.338, 0.6399], ["O", 0.9215, 0.5958, 0.6948], ["O", 0.7842, 0.6118, 0.9502], ["O", 0.1211, 0.1691, 0.576], ["O", 0.0294, 0.26, 0.9445], ["O", 0.8584, 0.0623, 0.8177], ["O", 0.5419, 0.3058, 0.5488], ["Y", 0.922, 0.7544, 0.5918], ["O", 0.0256, 0.333, 0.8515], ["Y", 0.2621, 0.0231, 0.7793], ["O", 0.723, 0.1662, 0.7711], ["Nb", 0.8119, 0.5389, 0.7384], ["O", 0.4435, 0.7321, 0.4924], ["O", 0.8092, 0.7052, 0.7412], ["O", 0.6542, 0.5409, 0.7514], ["Nb", 0.578, 0.5211, 0.8], ["O", 0.7485, 0.7737, 0.5757], ["O", 0.7505, 0.9894, 0.5416], ["O", 0.0248, 0.6665, 0.9588], ["O", 0.8771, 0.1779, 0.7094], ["O", 0.9539, 0.1012, 0.5154], ["Nb", 0.9183, 0.5417, 0.9297], ["Nb", 0.4983, 0.3395, 0.6531], ["O", 0.1516, 0.9162, 0.8246], ["Y", 0.6582, 0.4481, 0.5812], ["O", 0.8683, 0.7921, 0.6519], ["Nb", 0.8814, 0.4948, 0.6494], ["O", 0.61, 0.8014, 0.7451], ["O", 0.7667, 0.2092, 0.4872], ["O", 0.4082, 0.0833, 0.5335], ["O", 0.8986, 0.4182, 0.4641], ["Y", 0.3272, 0.0954, 0.6852], ["O", 0.0983, 0.7106, 0.5655], ["Y", 0.4016, 0.4522, 0.5449], ["O", 0.6271, 0.0286, 0.4686], ["O", 0.7063, 0.514, 0.5152]]}, "structure_after_r2scan": {"lattice_angstrom": [[11.782, 0.0, 0.0], [0.0, 11.782, 0.0], [0.0, 0.0, 33.741]], "sites_fractional": [["Ga", 0.0134, 0.92, 0.4492], ["In", 0.1967, 0.1839, 0.4372], ["Ga", 0.9999, 0.4905, 0.4314], ["In", 0.3114, 0.7591, 0.4402], ["Ga", 0.5051, 0.9832, 0.4344], ["In", 0.7963, 0.272, 0.4335], ["Ga", 0.5153, 0.4954, 0.4318], ["In", 0.7356, 0.7488, 0.4402], ["As", 0.1168, 0.3585, 0.3935], ["As", 0.3849, 0.1252, 0.3978], ["As", 0.1288, 0.8447, 0.3953], ["As", 0.3924, 0.6162, 0.3903], ["As", 0.622, 0.3577, 0.3941], ["As", 0.9119, 0.1243, 0.3934], ["As", 0.6193, 0.8694, 0.3892], ["As", 0.8833, 0.6304, 0.3955], ["Ga", 0.9971, 0.2498, 0.3466], ["In", 0.2468, 0.9957, 0.3522], ["Ga", 0.0008, 0.7472, 0.3493], ["In", 0.2459, 0.4957, 0.35], ["Ga", 0.4964, 0.246, 0.3494], ["In", 0.7595, 0.0099, 0.3515], ["Ga", 0.5012, 0.7483, 0.3473], ["In", 0.7482, 0.4998, 0.3511], ["As", 0.1151, 0.125, 0.3055], ["As", 0.385, 0.375, 0.3055], ["As", 0.1151, 0.625, 0.3055], ["As", 0.385, 0.875, 0.3055], ["As", 0.6151, 0.125, 0.3055], ["As", 0.885, 0.375, 0.3055], ["As", 0.6151, 0.625, 0.3055], ["As", 0.885, 0.875, 0.3055], ["Ga", 0.0, 0.0, 0.2619], ["In", 0.25, 0.25, 0.2619], ["Ga", 0.0, 0.5, 0.2619], ["In", 0.25, 0.75, 0.2619], ["Ga", 0.5, 0.0, 0.2619], ["In", 0.75, 0.25, 0.2619], ["Ga", 0.5, 0.5, 0.2619], ["In", 0.75, 0.75, 0.2619], ["As", 0.1151, 0.375, 0.2182], ["As", 0.385, 0.125, 0.2182], ["As", 0.1151, 0.875, 0.2182], ["As", 0.385, 0.625, 0.2182], ["As", 0.6151, 0.375, 0.2182], ["As", 0.885, 0.125, 0.2182], ["As", 0.6151, 0.875, 0.2182], ["As", 0.885, 0.625, 0.2182], ["Ga", 0.0, 0.25, 0.1746], ["In", 0.25, 0.0, 0.1746], ["Ga", 0.0, 0.75, 0.1746], ["In", 0.25, 0.5, 0.1746], ["Ga", 0.5, 0.25, 0.1746], ["In", 0.75, 0.0, 0.1746], ["Ga", 0.5, 0.75, 0.1746], ["In", 0.75, 0.5, 0.1746], ["As", 0.1151, 0.125, 0.1309], ["As", 0.385, 0.375, 0.1309], ["As", 0.1151, 0.625, 0.1309], ["As", 0.385, 0.875, 0.1309], ["As", 0.6151, 0.125, 0.1309], ["As", 0.885, 0.375, 0.1309], ["As", 0.6151, 0.625, 0.1309], ["As", 0.885, 0.875, 0.1309], ["Ga", 0.9981, 0.0039, 0.0836], ["In", 0.2482, 0.2472, 0.0849], ["Ga", 0.0067, 0.4962, 0.0879], ["In", 0.2451, 0.7517, 0.0853], ["Ga", 0.4882, 0.0093, 0.089], ["In", 0.7499, 0.2521, 0.0856], ["Ga", 0.5012, 0.5022, 0.0874], ["In", 0.7474, 0.7547, 0.0897], ["As", 0.1269, 0.3876, 0.0401], ["As", 0.3631, 0.1039, 0.0412], ["As", 0.1095, 0.8735, 0.0366], ["As", 0.39, 0.6282, 0.0435], ["As", 0.6061, 0.3718, 0.0413], ["As", 0.8827, 0.1371, 0.0353], ["As", 0.6175, 0.8932, 0.0515], ["As", 0.8817, 0.6223, 0.0502], ["Ga", 0.9844, 0.2946, 0.9974], ["In", 0.267, 0.9416, 0.9846], ["Ga", 0.9784, 0.7402, 0.0021], ["In", 0.3091, 0.4648, 0.9978], ["Ga", 0.4822, 0.2324, 0.0011], ["In", 0.704, 0.0385, 0.0014], ["Ga", 0.4991, 0.7782, 0.0085], ["In", 0.7485, 0.5058, 0.0051], ["O", 0.2518, 0.9294, 0.7163], ["Nb", 0.7884, 0.2114, 0.6699], ["Y", 0.5357, 0.1988, 0.7525], ["Nb", 0.9135, 0.7413, 0.7017], ["O", 0.3302, 0.2534, 0.576], ["O", 0.085, 0.4857, 0.9163], ["O", 0.1939, 0.6916, 0.8778], ["O", 0.2, 0.8113, 0.9432], ["Nb", 0.7709, 0.0345, 0.4906], ["Nb", 0.8564, 0.4713, 0.5167], ["O", 0.6214, 0.6025, 0.4474], ["O", 0.2308, 0.6273, 0.6364], ["O", 0.7119, 0.7592, 0.8926], ["O", 0.3726, 0.1152, 0.7418], ["O", 0.8914, 0.3881, 0.9034], ["Nb", 0.7484, 0.8101, 0.7709], ["O", 0.6652, 0.9211, 0.796], ["O", 0.93, 0.6058, 0.5309], ["O", 0.6634, 0.8967, 0.6287], ["O", 0.801, 0.3829, 0.6991], ["O", 0.513, 0.8349, 0.5585], ["O", 0.6322, 0.984, 0.871], ["O", 0.3607, 0.6952, 0.7205], ["O", 0.4779, 0.6192, 0.8015], ["O", 0.0172, 0.8981, 0.6051], ["O", 0.1594, 0.2267, 0.4962], ["Nb", 0.7268, 0.7723, 0.9501], ["O", 0.8571, 0.8105, 0.9773], ["O", 0.2881, 0.5746, 0.9499], ["Nb", 0.1726, 0.6576, 0.9292], ["O", 0.7735, 0.0947, 0.636], ["O", 0.9024, 0.4253, 0.9803], ["Nb", 0.68, 0.0864, 0.8283], ["O", 0.0759, 0.0141, 0.8711], ["Y", 0.8506, 0.3512, 0.8388], ["O", 0.9233, 0.2534, 0.7859], ["Nb", 0.8377, 0.7306, 0.8547], ["O", 0.5382, 0.1203, 0.811], ["O", 0.125, 0.0252, 0.4657], ["O", 0.9289, 0.8442, 0.8731], ["O", 0.6724, 0.9219, 0.9524], ["O", 0.5339, 0.5584, 0.5536], ["O", 0.5017, 0.3441, 0.7035], ["O", 0.2436, 0.5092, 0.5567], ["O", 0.6781, 0.7482, 0.499], ["O", 0.8823, 0.4688, 0.7844], ["Nb", 0.1548, 0.5528, 0.5991], ["Y", 0.5123, 0.997, 0.9256], ["O", 0.8442, 0.3864, 0.5606], ["O", 0.3159, 0.2678, 0.6566], ["O", 0.4702, 0.1515, 0.6294], ["Y", 0.2399, 0.8794, 0.8786], ["O", 0.2314, 0.2835, 0.8951], ["O", 0.7376, 0.2137, 0.8515], ["O", 0.3847, 0.9138, 0.4594], ["O", 0.4587, 0.1586, 0.8952], ["Nb", 0.0093, 0.9475, 0.8301], ["O", 0.1748, 0.1056, 0.6432], ["Nb", 0.1447, 0.9809, 0.6022], ["O", 0.2262, 0.752, 0.4963], ["O", 0.6838, 0.4578, 0.8377], ["O", 0.287, 0.0307, 0.927], ["O", 0.0403, 0.0386, 0.7792], ["Nb", 0.4563, 0.7303, 0.7607], ["Y", 0.3632, 0.8774, 0.5226], ["O", 0.5736, 0.129, 0.9745], ["O", 0.1389, 0.3884, 0.6169], ["Nb", 0.0866, 0.6837, 0.507], ["Nb", 0.6587, 0.8697, 0.573], ["Nb", 0.5666, 0.6325, 0.5031], ["Nb", 0.3107, 0.1435, 0.8876], ["O", 0.8554, 0.9407, 0.4544], ["O", 0.9895, 0.5572, 0.616], ["O", 0.7596, 0.5182, 0.6276], ["Nb", 0.2133, 0.2496, 0.6152], ["O", 0.0828, 0.5644, 0.4707], ["O", 0.8996, 0.6009, 0.8775], ["O", 0.5048, 0.3532, 0.7914], ["O", 0.3891, 0.3288, 0.9755], ["O", 0.4257, 0.8697, 0.8845], ["Nb", 0.0771, 0.3237, 0.9033], ["O", 0.891, 0.795, 0.8031], ["O", 0.4111, 0.8534, 0.7909], ["O", 0.467, 0.4817, 0.4838], ["O", 0.472, 0.4254, 0.614], ["O", 0.5898, 0.0501, 0.5841], ["O", 0.7029, 0.7105, 0.8181], ["Nb", 0.6028, 0.0403, 0.6451], ["Nb", 0.4765, 0.1563, 0.5674], ["Nb", 0.8932, 0.1183, 0.7675], ["O", 0.2555, 0.901, 0.6292], ["O", 0.8428, 0.8715, 0.7291], ["O", 0.4304, 0.8814, 0.9757], ["Nb", 0.0995, 0.0965, 0.5195], ["O", 0.4932, 0.9709, 0.6738], ["O", 0.003, 0.8021, 0.4886], ["Y", 0.5599, 0.8331, 0.8451], ["O", 0.6524, 0.3026, 0.6338], ["O", 0.6346, 0.1513, 0.6901], ["O", 0.6137, 0.7031, 0.98], ["O", 0.1886, 0.9616, 0.5464], ["Y", 0.2376, 0.7765, 0.6815], ["O", 0.0663, 0.7552, 0.7033], ["O", 0.291, 0.0584, 0.8422], ["O", 0.898, 0.3066, 0.6391], ["O", 0.925, 0.5577, 0.6953], ["O", 0.7856, 0.5968, 0.9497], ["O", 0.119, 0.1455, 0.5759], ["O", 0.0374, 0.2434, 0.9489], ["O", 0.8587, 0.0289, 0.8176], ["O", 0.5443, 0.2872, 0.5477], ["Y", 0.9239, 0.7291, 0.5908], ["O", 0.022, 0.2801, 0.8567], ["Y", 0.2633, 0.9905, 0.7771], ["O", 0.7255, 0.1344, 0.7705], ["Nb", 0.8142, 0.4996, 0.739], ["O", 0.4389, 0.7158, 0.4927], ["O", 0.807, 0.6651, 0.7407], ["O", 0.6576, 0.4972, 0.7528], ["Nb", 0.5774, 0.483, 0.8008], ["O", 0.7483, 0.7441, 0.5757], ["O", 0.7534, 0.9654, 0.5403], ["O", 0.0215, 0.6493, 0.9582], ["O", 0.8796, 0.1473, 0.7093], ["O", 0.9501, 0.0741, 0.5149], ["Nb", 0.9187, 0.5197, 0.9306], ["Nb", 0.4963, 0.3141, 0.6518], ["O", 0.1496, 0.8735, 0.8172], ["Y", 0.6574, 0.4284, 0.5814], ["O", 0.8693, 0.7535, 0.6516], ["Nb", 0.8868, 0.4633, 0.6482], ["O", 0.6022, 0.7614, 0.7438], ["O", 0.7682, 0.1905, 0.487], ["O", 0.4094, 0.0646, 0.5319], ["O", 0.8942, 0.4064, 0.4637], ["Y", 0.3306, 0.0633, 0.6827], ["O", 0.1033, 0.6868, 0.5656], ["Y", 0.4043, 0.431, 0.5431], ["O", 0.6262, 0.0117, 0.4692], ["O", 0.7077, 0.505, 0.5154]]}, "definitions": "The barrier for holes is the channel's valence edge less the insulator's, and that for electrons is the insulator's conduction edge less the channel's. By our own rule, the glass's valence edge passes over one filled level for every 20 anions, which in oxides usually puts it 0.2 to 0.7 eV under the highest, and with nitrogen can put it further. Its conduction edge passes over up to as many empty levels that are spread over fewer than ten atoms.", "run_times": ["r²SCAN and HSE06 on the channel's crystal in our DFT code (8 atoms): 279 s on 16 vCPUs (AMD EPYC).", "melt, quench and vibrations of the glass with PET-MAD, 6 runs (96 atoms): 1,272 to 2,808 s each on 4 vCPUs (AMD EPYC, Intel Xeon).", "r²SCAN relaxation of the glass in our DFT code, 6 runs (96 atoms): 210 to 932 s each on 16 vCPUs (AMD EPYC, Intel Xeon).", "levels of the glass in our DFT code, once with HSE06 and twice with dielectric-dependent PBE0, 6 runs (96 atoms): 235 to 480 s each on 16 vCPUs (AMD EPYC, Intel Xeon).", "melt and quench of the insulator on the channel with PET-MAD, 10 runs (228 atoms): 1,077 to 1,398 s each on 16 vCPUs (AMD EPYC).", "r²SCAN relaxation of the stack in our DFT code, 10 runs (228 atoms): 304 to 681 s each on 16 vCPUs (AMD EPYC, Intel Xeon)."]}